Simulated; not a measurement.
{"formula": "Nb6FeRu", "space_group": "I4/mmm", "property": "Mössbauer parameters", "of": {"nucleus": "99Ru"}, "method": {"name": "r²SCAN", "program": "dft", "known_error": "In our tests its isomer shifts missed 11 measured ones by 0.06 mm/s on average, of a range of 1.9."}, "notes": ["The parameters are for atoms at rest. Velocities are for the γ ray of 89.4 keV. The coupling is eQVzz, for the excited level's tabulated quadrupole moment Q of +231 mb (Stone, IAEA, INDC(NDS)-0833, 2021).", "The hyperfine field rests on the calculated magnetic order, leaves out its orbital and dipolar parts, which can be as large, and isn't given as a value. In our tests on two oxides, with parallel spins, it was 0.9 and 2.9 times the measured one.", "The isomer shift is against Ru metal, from the density at the nucleus by a straight line that is fitted to the measured shifts of 11 sites. Four of those are complex ions, which we calculated in salts of our own choice. We haven't compared this nucleus's calculated couplings with measured ones.", "The gradients are those of the magnetic state, whose order, uneven filling of the orbitals or slight distortion can give a site a gradient or an asymmetry that the structure's symmetry forbids.", "The remaining notes are on the crystal's structure and ground state.", "r²SCAN puts the magnetic metals Cr, Fe and Co too low in energy beside many of their compounds, so one that has been made can seem unstable, most of all where that element is among its competing phases.", "r²SCAN can give a metal moments that are too large, or that the real one lacks, and can choose the wrong order."], "values": {"sites": {"Ru": {"isomer_shift_mm_per_s": 0.18, "quadrupole_coupling_mm_per_s": -0.61, "Vzz_1e21_V_per_m2": -7.85, "asymmetry": 0, "Vzz_axis": "along c", "contact_hyperfine_field_T": null}}}, "structure": {"cell": {"a": 4.56, "c": 12.836}, "sites": [["Nb", "4e", 0, 0, 0.2488], ["Nb", "8g", 0, 0.5, 0.1206], ["Fe", "2a", 0, 0, 0], ["Ru", "2b", 0, 0, 0.5]], "relaxed_in": "r²SCAN", "starting_structure": "a calculated one from the Alexandria database"}, "ground_state": {"method": "r²SCAN", "program": "dft", "energy_above_hull_meV_per_atom": 56, "magnetic_order": "antiferromagnetic"}, "notes_on_the_results": {"notes": ["At Ru the calculation gives a contact hyperfine field of size 16.8 T.", "By Löwdin's projections, Ru's d orbitals hold 7.28 electrons, and dxy + dx²−y² − (dxz + dyz)/2 − dz² is −0.03, with z along the axis of Vzz. These counts move charge from anions to cations, so they compare only between sites with like neighbours, and to about 0.03 electron. A positive imbalance makes Vzz more positive, but uneven p orbitals, which aren't counted, often outweigh it."]}, "run_times": {"this_property": ["r²SCAN single point with electric field gradients, 2 runs (16 atoms, spin-polarised): 18 s (324 k-points) and 52 s (726 k-points) on 16 vCPUs (AMD EPYC).", "r²SCAN single point (16 atoms, 324 k-points, spin-polarised): 40 s on 16 vCPUs (AMD EPYC).", "Together these used 29 vCPU-minutes."]}}